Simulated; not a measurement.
{"formula": "Rb4Cu2BiAs", "space_group": "Amm2", "property": "orbital make-up of the electronic states", "method": {"name": "r²SCAN+rVV10, with Löwdin's projections of the states", "program": "our DFT code", "known_error": "In our tests on 61 crystals, our DFT code and VASP agreed within 0.05 eV on a centre and 1 point on a share nine times in ten, but another choice of orbitals often changes a share by 10 to 60% of itself, and typically moves a centre by 0.1 eV, or by 0.3 for an early metal's d and 0.7 for a metal's p."}, "notes": ["Our DFT code projects the states on free atoms' orbitals, made orthogonal by Löwdin's method, and our own script averages over energy, so counts and shares are approximate.", "A shell's centre is the mean energy of the middle 80% of its filled states, over all its element's atoms, and its marks are the means around their 10% and 90% points. Its count includes its share of the bonds, so a formally empty shell has one too.", "Energies are from the valence-band top, and states are counted down to −12 eV, or −17 for Rb 4p, Bi 6s, Bi 6p, As 4s and As 4p. A shell may have gaps between its marks, so its centre is a mean and needn't be a level. Weight in a distant band can pull a mark far out, and the centre too.", "The shares of the highest filled and the lowest empty state are means over any states that are degenerate with them. Those within 0.3 eV can differ, since a flatter band nearby can outweigh that state.", "These states are calculated without spin–orbit coupling, which would split Bi 6p and Rb 4p."], "caution": "Some of these results are doubtful; see the notes after them.", "structure": {"cell": {"a": 6.43, "b": 10.833, "c": 7.703}, "sites": [["Rb", "4d", 0, 0.1584, 0], ["Rb", "4e", 0.5, 0.1735, 0.3245], ["Cu", "4c", 0.2945, 0, 0.6879], ["Bi", "2a", 0, 0, 0.4577], ["As", "2b", 0.5, 0, 0.9325]], "relaxed_in": "r²SCAN+rVV10", "starting_structure": "a calculated one from the Open Quantum Materials Database"}, "values": {"filled_shells": {"Rb 4p": {"electrons_per_atom": 6.0, "centre_eV": -12.31, "lower_mark_eV": -12.6, "upper_mark_eV": -12.0}, "Cu 3d": {"electrons_per_atom": 9.8, "centre_eV": -2.0, "lower_mark_eV": -2.7, "upper_mark_eV": -1.3}, "Bi 6s": {"electrons_per_atom": 1.8, "centre_eV": -9.86, "lower_mark_eV": -10.2, "upper_mark_eV": -8.6}, "Bi 6p": {"electrons_per_atom": 4.5, "centre_eV": -1.24, "lower_mark_eV": -2.9, "upper_mark_eV": -0.2}, "As 4s": {"electrons_per_atom": 1.8, "centre_eV": -9.88, "lower_mark_eV": -10.3, "upper_mark_eV": -7.0}, "As 4p": {"electrons_per_atom": 4.6, "centre_eV": -1.57, "lower_mark_eV": -3.4, "upper_mark_eV": -0.2}}, "shares_within_0.3_eV_of_the_valence_band_top_percent": {"Bi 6p": 34, "As 4p": 33, "Cu 3d": 21, "the rest": 11}, "shares_within_0.3_eV_of_the_conduction_band_bottom_percent": {"As 4p": 12, "Cu 3d": 10, "As 4s": 7, "Bi 6s": 7, "Bi 6p": 3, "the rest": 60}, "shares_of_the_highest_filled_state_percent": {"As 4p": 41, "Bi 6p": 31, "Cu 3d": 23, "the rest": 5}, "shares_of_the_lowest_empty_state_percent": {"Cu 3d": 13, "As 4s": 10, "Bi 6s": 9, "As 4p": 9, "Bi 6p": 1, "the rest": 59}}, "ground_state": {"method": "r²SCAN+rVV10", "program": "our DFT code", "energy_above_hull_meV_per_atom": 35, "magnetic_order": "none"}, "notes_on_the_results": {"notes": ["The highest energy at which Rb 4p holds most of the states is −11.95 eV, and the next band begins 1.65 eV above that.", "The rest of the states lies in shells that aren't named, such as most elements' outer s, or in no orbital, as between the atoms. At the conduction-band bottom it is so large that the named shells are a poor description. Most metals' empty p shells aren't projected on, so their neighbours' counts and shares take in part of that weight.", "The remaining notes are on the crystal's structure and ground state.", "At its size, the gap in r²SCAN+rVV10 is typically 20 to 40% too narrow, by our tests, and can be under half the real one."]}, "run_times": {"this_property": ["Our DFT code, r²SCAN+rVV10 single point with density of states (8 atoms, 4×4×4 k-mesh, 9×9×9 k-mesh for the density of states): 48 s on 16 vCPUs (Intel Xeon)."]}}